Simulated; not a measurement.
{"material": "amorphous SiO₂/largely crystalline HfO₂ with an oxide layer of 75% Ag and 25% Be", "family": "dipole layers between amorphous silica and largely crystalline hafnia", "design": {"dopant": "Be", "codopant": "Ag", "share": 75}, "added_cations_1e14_per_cm2": {"Ag": 5.44, "Be": 1.81}, "method": "Learned potentials made this structure. NEP89 quenched the two films, and PET-MAD relaxed them, and then, with every mass set to 25 u, melted the middle of the stack at 5000 K, held it at 3200 K for 4.5 ps, cooled it to 1400 K in 9 ps and then to 100 K, and relaxed it. r²SCAN at 500 eV (PAW, Γ point, dipole correction) then relaxed it for up to 12 steps, towards 0.12 eV/Å. Atoms tagged 0 stayed where the potentials put them, and those tagged 2 moved as one body. The undoped stacks' and crystalline oxides' values were calculated beforehand in the DFT code, with the same PAW files. A threshold shift is the vacuum step of a blank, which is the same stack with a layer of HfO₂, less this stack's.", "check_against_measurements": "This method missed its check: for six elements, differences between mean shifts were 0.32 V off, where 0.25 was allowed and predicting no change gives 0.44. That supports a large change's direction, and not its size. The other quantities are unchecked. No measured shift was compared for Ag. No measured shift was compared for Be.", "limits": "There is no silicon channel, gate metal or fixed charge, and the layer was put at the interface by hand. The potentials have no explicit long-range electrostatics. PET-MAD's energies favour large dipoles more than r²SCAN's do, so it probably exaggerates differences between layers. The slab's free faces can set its gap. The melt's height is fixed by an assumed volume for each oxide, which the added thickness mostly repeats.", "note": "This is one small glass. Its step scatters from glass to glass by 0.6 to 1.2 V, depending on the layer, so only the mean of many is a prediction. A state's shares are as the DFT code divides it among the atoms, and another division would give other shares.", "zero_of_the_shifts": "The blank only adds HfO₂ to HfO₂, which should shift nothing, yet its vacuum step lies 0.26 ± 0.05 V from that of the stack with no layer, for an unknown cause. So the zero of these shifts is unsure by about that much, and those from the blank were mostly more negative than the measured ones.", "threshold_shift_of_all_cells_V": {"mean": -0.872, "standard_error": 0.078, "cells": 122, "mean_from_the_stack_with_no_layer": -0.612}, "r2SCAN": {"vacuum_step_hafnia_less_silica_eV": -0.703, "slab_gap_eV": 2.573, "highest_filled_state_shares": {"O": 0.37, "Si": 0.02, "Hf": 0.01, "Ag": 0.6, "Be": 0.0}, "lowest_empty_state_shares": {"O": 0.44, "Si": 0.02, "Hf": 0.08, "Ag": 0.45, "Be": 0.01}, "threshold_shift_V": -0.821, "largest_force_left_eV_per_angstrom": 0.104, "dopants": {"Ag": {"effective_coordination_number": 3.56, "oxygen_bond_angstrom": 2.347, "share_of_its_oxygens_on_Si": 0.41, "share_of_its_oxygens_on_Hf": 0.77}, "Be": {"effective_coordination_number": 2.98, "oxygen_bond_angstrom": 1.537, "share_of_its_oxygens_on_Si": 0.33, "share_of_its_oxygens_on_Hf": 0.83}}, "Si_O_Si_bridges": 43, "oxygens_on_one_Si": 10, "O_O_bonds": 0}, "structure_from_the_learned_potentials": {"cell_angstrom": [10.5, 10.5, 28.0], "elements": "O Si Si O O O Si O O O O Si O Si Si O Si Si O O O Si Si O O O O O O O O O Si O O O Si Si O O O Si O O O O Si O Si O Si O O O O Si O O Si Si O O Si Si O O Si O Si O O O Hf O O Hf O O Hf O O O Hf Hf Hf O O Hf O O Hf O O Hf O O O Hf O O O O O O Hf Hf O O O O O O O O O O O Hf Hf O O O O O O Hf Hf O O Hf O O Hf Hf Hf O O O O Hf O Hf Hf Hf Ag Ag Ag Ag Ag O Be O Ag O O O Be", "tags": "1101111001111010111110111011011110010100000000110000011001111100100100001221221122211221221112221111111221112112122212211121221222112222211112211111111111111", "positions_angstrom": [[1.277, 0.225, 9.422], [1.635, 7.423, 10.434], [0.545, 3.571, 8.729], [0.228, 1.142, 11.634], [10.117, 4.282, 9.87], [2.7, 1.635, 11.456], [4.003, 2.538, 11.107], [4.433, 6.752, 5.142], [5.133, 9.379, 5.638], [5.998, 5.008, 12.294], [4.831, 5.376, 9.325], [8.716, 4.95, 10.256], [10.021, 1.535, 14.185], [8.955, 9.348, 6.779], [4.546, 5.567, 11.817], [5.259, 4.156, 5.198], [7.391, 4.332, 12.728], [4.277, 8.539, 11.366], [7.546, 8.331, 14.531], [4.467, 1.878, 9.659], [8.583, 5.068, 11.863], [8.358, 6.497, 8.033], [2.38, 10.138, 14.983], [7.515, 2.734, 12.428], [1.498, 2.661, 9.577], [4.256, 7.725, 7.58], [8.762, 6.46, 9.602], [7.718, 4.784, 14.263], [6.817, 6.023, 7.956], [4.83, 7.023, 11.028], [4.623, 8.784, 12.944], [5.08, 2.085, 12.216], [5.379, 0.506, 9.473], [9.848, 2.943, 7.755], [9.446, 10.3, 7.993], [2.657, 8.51, 11.129], [4.066, 5.213, 5.576], [1.408, 1.371, 10.544], [5.896, 3.523, 7.609], [5.955, 1.586, 5.683], [10.474, 4.151, 5.466], [6.244, 3.152, 6.063], [1.408, 8.662, 7.816], [2.59, 8.597, 5.575], [10.284, 9.016, 5.853], [8.441, 7.936, 7.353], [6.56, 1.445, 12.009], [10.274, 9.541, 13.237], [6.064, 0.06, 6.297], [7.864, 3.404, 5.876], [1.165, 8.214, 6.283], [2.559, 4.74, 5.129], [1.379, 4.453, 7.632], [6.692, 0.933, 10.429], [1.826, 0.637, 13.802], [1.242, 4.994, 6.08], [0.971, 6.608, 6.112], [2.536, 6.643, 9.261], [0.297, 0.554, 13.153], [0.394, 9.558, 8.774], [4.828, 9.665, 10.271], [7.319, 4.247, 9.721], [9.262, 3.897, 6.54], [3.867, 6.323, 8.369], [0.95, 6.431, 11.452], [5.434, 0.229, 7.796], [4.122, 8.143, 5.982], [0.302, 8.387, 9.923], [6.134, 4.733, 8.67], [9.126, 5.378, 7.182], [7.634, 10.082, 6.14], [3.843, 5.244, 7.175], [5.901, 9.52, 14.494], [5.476, 7.706, 21.055], [5.474, 10.43, 20.861], [8.416, 6.64, 14.953], [8.975, 7.706, 21.053], [7.227, 5.22, 22.816], [1.916, 7.326, 18.475], [9.41, 2.209, 16.786], [8.978, 10.429, 20.862], [0.224, 2.779, 22.866], [8.975, 3.927, 22.443], [9.022, 2.348, 18.71], [5.687, 0.638, 18.012], [3.724, 5.221, 22.816], [8.973, 2.456, 21.053], [3.508, 7.268, 14.681], [3.724, 8.029, 22.868], [7.225, 2.778, 22.871], [0.607, 2.227, 15.805], [1.625, 0.334, 16.279], [1.704, 5.404, 17.57], [8.976, 9.176, 22.445], [0.226, 8.028, 22.868], [0.226, 10.471, 22.818], [6.306, 0.264, 16.093], [1.842, 3.968, 18.92], [5.818, 9.109, 18.166], [0.937, 4.048, 15.243], [10.263, 3.934, 18.945], [5.541, 5.561, 17.375], [1.291, 9.148, 18.392], [0.224, 5.221, 22.816], [1.976, 3.926, 22.443], [8.935, 5.615, 18.679], [10.166, 7.048, 14.247], [3.94, 10.02, 15.18], [7.225, 10.469, 22.818], [7.696, 3.902, 18.691], [7.252, 6.511, 19.266], [8.977, 5.18, 20.859], [7.306, 1.21, 19.118], [1.976, 10.429, 20.861], [5.476, 5.18, 20.86], [5.476, 2.455, 21.056], [8.793, 6.247, 16.805], [5.476, 3.927, 22.443], [7.225, 6.591, 21.342], [0.198, 1.259, 19.26], [1.779, 2.494, 17.54], [3.086, 5.491, 15.404], [1.976, 2.455, 21.053], [5.277, 7.653, 15.489], [3.725, 2.779, 22.869], [3.725, 1.34, 21.344], [5.653, 4.311, 18.832], [7.226, 8.028, 22.87], [1.974, 5.18, 20.86], [1.976, 9.176, 22.444], [5.582, 2.675, 17.464], [3.766, 3.816, 19.193], [0.224, 6.59, 21.342], [5.476, 9.177, 22.445], [0.224, 1.34, 21.343], [1.975, 7.707, 21.052], [3.725, 10.47, 22.819], [3.656, 6.105, 13.036], [6.736, 0.264, 13.081], [1.885, 0.474, 18.432], [3.733, 6.902, 19.216], [7.224, 1.341, 21.344], [3.725, 6.591, 21.342], [4.955, 7.449, 17.571], [4.192, 3.794, 16.163], [1.2, 5.158, 13.22], [8.145, 0.851, 15.121], [6.996, 3.403, 15.89], [7.744, 9.022, 19.37], [0.128, 6.656, 19.255], [0.39, 8.362, 14.001], [3.796, 4.156, 11.263], [9.451, 7.695, 11.852], [3.803, 0.803, 18.891], [1.844, 8.607, 14.578], [3.091, 7.731, 16.844], [1.814, 5.02, 16.057]]}, "structure_after_r2SCAN": {"cell_angstrom": [10.5, 10.5, 28.0], "elements": "O Si Si O O O Si O O O O Si O Si Si O Si Si O O O Si Si O O O O O O O O O Si O O O Si Si O O O Si O O O O Si O Si O Si O O O O Si O O Si Si O O Si Si O O Si O Si O O O Hf O O Hf O O Hf O O O Hf Hf Hf O O Hf O O Hf O O Hf O O O Hf O O O O O O Hf Hf O O O O O O O O O O O Hf Hf O O O O O O Hf Hf O O Hf O O Hf Hf Hf O O O O Hf O Hf Hf Hf Ag Ag Ag Ag Ag O Be O Ag O O O Be", "tags": "1101111001111010111110111011011110010100000000110000011001111100100100001221221122211221221112221111111221112112122212211121221222112222211112211111111111111", "positions_angstrom": [[1.294, 0.216, 9.376], [1.572, 7.414, 10.383], [0.545, 3.571, 8.729], [0.146, 1.126, 11.526], [10.123, 4.271, 9.874], [2.655, 1.586, 11.441], [3.936, 2.51, 11.058], [4.433, 6.752, 5.142], [5.133, 9.379, 5.638], [5.946, 4.973, 12.106], [4.818, 5.344, 9.326], [8.718, 4.932, 10.245], [9.796, 1.387, 14.035], [8.955, 9.348, 6.779], [4.489, 5.546, 11.649], [5.259, 4.156, 5.198], [7.304, 4.289, 12.629], [4.207, 8.527, 11.283], [7.438, 8.241, 14.334], [4.402, 1.853, 9.614], [8.546, 5.038, 11.844], [8.358, 6.497, 8.033], [2.258, 10.058, 14.852], [7.465, 2.697, 12.345], [1.504, 2.65, 9.549], [4.256, 7.725, 7.58], [8.755, 6.447, 9.602], [7.549, 4.733, 14.172], [6.817, 6.023, 7.956], [4.794, 7.043, 10.905], [4.523, 8.744, 12.861], [5.032, 2.08, 12.156], [5.334, 0.502, 9.448], [9.848, 2.943, 7.755], [9.446, 10.3, 7.993], [2.592, 8.511, 11.044], [4.066, 5.213, 5.576], [1.378, 1.354, 10.504], [5.896, 3.523, 7.609], [5.955, 1.586, 5.683], [10.474, 4.151, 5.466], [6.244, 3.152, 6.063], [1.408, 8.662, 7.816], [2.59, 8.597, 5.575], [10.284, 9.016, 5.853], [8.441, 7.936, 7.353], [6.501, 1.416, 11.955], [10.21, 9.428, 13.013], [6.064, 0.06, 6.297], [7.864, 3.404, 5.876], [1.165, 8.214, 6.283], [2.559, 4.74, 5.129], [1.379, 4.453, 7.632], [6.652, 0.927, 10.373], [1.648, 0.608, 13.728], [1.242, 4.994, 6.08], [0.971, 6.608, 6.112], [2.51, 6.613, 9.235], [0.146, 0.468, 13.017], [0.384, 9.563, 8.753], [4.776, 9.668, 10.23], [7.334, 4.227, 9.686], [9.262, 3.897, 6.54], [3.867, 6.323, 8.369], [0.863, 6.445, 11.397], [5.434, 0.229, 7.796], [4.122, 8.143, 5.982], [0.241, 8.388, 9.878], [6.134, 4.733, 8.67], [9.126, 5.378, 7.182], [7.634, 10.082, 6.14], [3.843, 5.244, 7.175], [5.803, 9.439, 14.389], [5.235, 7.624, 20.838], [5.234, 10.347, 20.644], [8.335, 6.577, 14.763], [8.734, 7.623, 20.836], [6.986, 5.137, 22.599], [1.696, 7.213, 18.228], [9.265, 2.173, 16.585], [8.737, 10.346, 20.645], [-0.016, 2.696, 22.649], [8.734, 3.844, 22.226], [8.793, 2.267, 18.494], [5.446, 0.493, 17.903], [3.483, 5.138, 22.599], [8.732, 2.372, 20.836], [3.406, 7.191, 14.533], [3.484, 7.946, 22.651], [6.984, 2.696, 22.654], [0.476, 2.088, 15.612], [1.465, 0.198, 16.146], [1.495, 5.286, 17.319], [8.736, 9.093, 22.228], [-0.015, 7.945, 22.651], [-0.015, 10.388, 22.602], [6.177, 0.106, 16.024], [1.588, 3.888, 18.718], [5.59, 8.981, 18.045], [0.856, 3.88, 15.01], [10.027, 3.835, 18.775], [5.271, 5.382, 17.259], [1.065, 9.029, 18.175], [-0.017, 5.138, 22.599], [1.735, 3.843, 22.226], [8.69, 5.528, 18.478], [10.098, 6.968, 14.102], [3.818, 9.987, 15.06], [6.984, 10.386, 22.601], [7.454, 3.818, 18.459], [7.053, 6.512, 19.037], [8.736, 5.097, 20.642], [7.075, 1.138, 18.935], [1.735, 10.346, 20.644], [5.235, 5.098, 20.643], [5.235, 2.372, 20.839], [8.626, 6.219, 16.626], [5.235, 3.844, 22.226], [6.984, 6.508, 21.126], [-0.068, 1.144, 19.052], [1.546, 2.374, 17.385], [2.959, 5.391, 15.186], [1.735, 2.372, 20.836], [5.161, 7.569, 15.379], [3.484, 2.696, 22.652], [3.484, 1.257, 21.127], [5.365, 4.087, 18.658], [6.985, 7.945, 22.653], [1.734, 5.097, 20.643], [1.735, 9.093, 22.227], [5.31, 2.499, 17.283], [3.492, 3.64, 19.06], [-0.016, 6.508, 21.125], [5.235, 9.094, 22.228], [-0.017, 1.257, 21.126], [1.734, 7.624, 20.835], [3.484, 10.387, 22.602], [3.599, 6.09, 12.86], [6.648, 0.215, 12.997], [1.643, 0.36, 18.296], [3.484, 6.794, 19.019], [6.984, 1.258, 21.128], [3.484, 6.508, 21.125], [4.787, 7.302, 17.437], [4.035, 3.614, 15.828], [1.087, 5.027, 13.029], [7.982, 0.776, 15.122], [6.834, 3.326, 15.784], [7.662, 8.944, 19.026], [-0.087, 6.537, 19.033], [0.334, 8.252, 13.784], [3.707, 4.118, 11.167], [9.207, 7.737, 11.703], [3.556, 0.692, 18.748], [1.761, 8.543, 14.376], [2.932, 7.616, 16.651], [1.685, 4.902, 15.82]]}, "run_times": ["melt and quench of 2 cells with the learned potential PET-MAD, 64 runs (157 atoms): 2,013 to 5,368 s each on 4 vCPUs (AMD EPYC, Intel Xeon).", "r²SCAN relaxation, 124 runs (157 atoms): 107 to 749 s each on 16 vCPUs (AMD EPYC, Intel Xeon).", "HSE06 single point, 4 runs (157 atoms): 592 to 692 s each on 16 vCPUs (AMD EPYC)."]}